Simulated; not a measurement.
{"formula": "ZnInGaSe4", "space_group": "I-4", "property": "band gap under pressure", "method": {"name": "r²SCAN+rVV10, from cells of slightly less and more volume with the shape and atoms relaxed, at 0 K", "program": "dft", "known_error": "In our tests of r²SCAN on nine mostly stiff crystals without moments, the gap's dE/d ln V was on average 1.0 eV from the measured one and its dE/dP 7 meV per GPa, though a soft crystal's error per GPa can be many times that."}, "notes": ["The remaining notes are on the crystal's structure and ground state.", "The gap in r²SCAN+rVV10 is typically 20 to 30% too narrow, by our tests."], "values": {"gap_slope_with_pressure_meV_per_GPa": 40.0, "gap_slope_with_log_volume_eV": -1.74, "least_direct_gap_slope_with_log_volume_eV": -1.74, "hydrostatic_bulk_modulus_GPa": 43.6}, "structure": {"cell": {"a": 5.556, "c": 11.401}, "sites": [["Zn", "2a", 0, 0, 0], ["In", "2c", 0, 0.5, 0.25], ["Ga", "2b", 0, 0, 0.5], ["Se", "8g", 0.2193, 0.2733, 0.6261]], "relaxed_in": "r²SCAN+rVV10", "starting_structure": "a calculated one, made by putting other elements into a structure from the Materials Project or the Crystallography Open Database and relaxing it with the learned potential PET-OMat"}, "ground_state": {"method": "r²SCAN+rVV10", "program": "dft", "energy_above_hull_meV_per_atom": 3, "band_gap_eV": 1.7, "magnetic_order": "none"}, "notes_on_the_results": {"notes": ["With 2% less and more volume (steps of 0.02 in ln V), and the shape and atoms relaxed, the pressure changes by +0.92 and −0.83 GPa, which is a bulk modulus of 43.6 GPa. Each 1% of volume changes a by 0.30% and c by 0.40%.", "The r²SCAN+rVV10 gap changes by +34 meV when squeezed and by −36 meV when stretched, so dE/d ln V is −1.74 eV and dE/dP is 40.0 meV per GPa.", "The gap stays direct, so the least direct gap has nearly the same slope."]}, "run_times": {"this_property": ["r²SCAN+rVV10 relaxation in a fixed cell, 7 runs (7 atoms, 245 k-points): from 8 s (1 step) to 20 s (4 steps) on 16 vCPUs (AMD EPYC), summing to 91 s.", "r²SCAN+rVV10 single point with band energies, 3 runs (7 atoms, 4×4×4 k-mesh, bands at 24 k-points): 11 to 13 s each on 4 vCPUs (AMD EPYC), summing to 36 s.", "Together these used 27 vCPU-minutes."]}}